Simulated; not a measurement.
{"formula": "Ca2Pd5Au12", "space_group": "R-3m", "property": "electric field gradients and quadrupole couplings", "method": {"name": "r²SCAN", "program": "our DFT code", "known_error": "These runs use's own PAW data, which differ from the ground state's."}, "notes": ["The gradients are for atoms at rest. Vzz is the tensor's principal value of largest size. A coupling is the size of eQVzz/h, for the isotope's tabulated quadrupole moment Q (Stone, IAEA, INDC(NDS)-0833, 2021). A site's number counts its element's sites in the structure's order.", "Spin–orbit coupling is left out, which can move the gradients at and beside Au. In our tests it moved some heavy elements' by next to nothing, and Bi's in Bi₂Se₃ by over half."], "caution": "Some of these results are doubtful; see the notes after them.", "values": {"sites": {"Ca": {"Vzz_1e21_V_per_m2": 0.6, "asymmetry": 0.0, "isotope": "43Ca", "quadrupole_coupling_size_MHz": 0.589, "highest_NQR_line_MHz": 0.126}, "Pd1": {"Vzz_1e21_V_per_m2": 2.19, "asymmetry": 0.0, "isotope": "105Pd", "quadrupole_coupling_size_MHz": 34.9, "highest_NQR_line_MHz": 10.5}, "Pd2": {"Vzz_1e21_V_per_m2": 3.76, "asymmetry": 0.55, "isotope": "105Pd", "quadrupole_coupling_size_MHz": 60.1, "highest_NQR_line_MHz": 17.1}, "Au1": {"Vzz_1e21_V_per_m2": -16.7, "asymmetry": 0.21, "Vzz_axis": "at 23° to its shortest bond (to Pd)", "isotope": "197Au", "quadrupole_coupling_size_MHz": 221, "highest_NQR_line_MHz": 111}, "Au2": {"Vzz_1e21_V_per_m2": -20.3, "asymmetry": 0.52, "Vzz_axis": "at right angles to c", "isotope": "197Au", "quadrupole_coupling_size_MHz": 268, "highest_NQR_line_MHz": 140}}}, "structure": {"cell": {"a": 9.44, "c": 13.825}, "sites": [["Ca", "6c", 0, 0, 0.3242], ["Pd", "6c", 0, 0, 0.1006], ["Pd", "9d", 0.5, 0, 0.5], ["Au", "18f", 0.303, 0, 0], ["Au", "18h", 0.1662, 0.8338, 0.1811]], "relaxed_in": "r²SCAN", "starting_structure": "a calculated one from the Alexandria database"}, "ground_state": {"method": "r²SCAN", "program": "our DFT code", "energy_above_hull_meV_per_atom": 29, "magnetic_order": "none"}, "notes_on_the_results": {"notes": ["By Löwdin's projections in our DFT code, Au1's d orbitals hold 9.75 electrons, and dxy + dx²−y² − (dxz + dyz)/2 − dz² is +0.04, with z along the axis of Vzz; Au2's d orbitals hold 9.73 electrons, and dxy + dx²−y² − (dxz + dyz)/2 − dz² is +0.04, with z along the axis of Vzz. These counts move charge from anions to cations, so they compare only between sites with like neighbours, and to about 0.03 electron. A positive imbalance makes Vzz more positive, but uneven p orbitals, which aren't counted, often outweigh it.", "The gradient at Pd1 and Pd2 is what is left of large parts that cancel. In our repeats of gradients over 0.3 × 10²¹ V/m² that passed our other checks, our DFT code's and VASP's sizes differed by over a quarter at 3 of 36 sites of Pd.", "The gradient at Au1 and Au2 is less sure than the known error says. Those of linear gold(I) were 11 to 38% too small, and those of square-planar gold(III) up to 1.9 mm/s off, most of all where the measured one is near zero.", "At Ca, Pd1 and Pd2, a coarser mesh of k-points may change the gradient by up to a quarter, or by 0.04 × 10²¹ V/m² where it is small."]}, "run_times": {"this_property": ["Our DFT code, r²SCAN single point with electric field gradients (19 atoms, 9×9×9 k-mesh): 32 s on 16 vCPUs (Intel Xeon).", "Our DFT code, r²SCAN single point with electric field gradients on a coarser k-mesh as a check (19 atoms, 7×7×7 k-mesh): 2.7 min on 4 vCPUs (Intel Xeon).", "Our DFT code, r²SCAN single point (19 atoms, 7×7×7 k-mesh): 43 s on 16 vCPUs (Intel Xeon).", "Together these used 31 vCPU-minutes."]}}